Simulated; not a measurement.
{"formula": "KAgSeCl6", "space_group": "P312", "property": "orbital make-up of the electronic states", "method": {"name": "r²SCAN+rVV10, with Löwdin's projections of the states", "program": "our DFT code", "known_error": "In our tests on 61 crystals, our DFT code and VASP agreed within 0.05 eV on a centre and 1 point on a share nine times in ten, but another choice of orbitals often changes a share by 10 to 60% of itself, and typically moves a centre by 0.1 eV, or by 0.3 for an early metal's d and 0.7 for a metal's p."}, "notes": ["Our DFT code projects the states on free atoms' orbitals, made orthogonal by Löwdin's method, and our own script averages over energy, so counts and shares are approximate.", "A shell's centre is the mean energy of the middle 80% of its filled states, over all its element's atoms, and its marks are the means around their 10% and 90% points. Its count includes its share of the bonds, so a formally empty shell has one too.", "Energies are from the valence-band top, and states are counted down to −12 eV, or −17 for K 3p, Se 4p and Cl 3p. A shell may have gaps between its marks, so its centre is a mean and needn't be a level. Weight in a distant band can pull a mark far out, and the centre too.", "The shares of the highest filled and the lowest empty state are means over any states that are degenerate with them. Those within 0.3 eV can differ, since a flatter band nearby can outweigh that state.", "The rest of the states lies in shells that aren't named, such as most elements' outer s, or in no orbital, as between the atoms. Most metals' empty p shells aren't projected on, so their neighbours' counts and shares take in part of that weight.", "These states are calculated without spin–orbit coupling, which would split Se 4p.", "The remaining notes are on the crystal's structure and ground state.", "r²SCAN+rVV10 puts Cu's and Ag's filled d levels too high, so such a compound's gap is typically 1 to 2 eV too narrow, and can close."], "structure": {"cell": {"a": 6.787, "c": 6.373}, "sites": [["K", "1a", 0, 0, 0], ["Ag", "1d", "1/3", "2/3", 0.5], ["Se", "1f", "2/3", "1/3", 0.5], ["Cl", "6l", 0.3859, 0.0328, 0.7202]], "relaxed_in": "r²SCAN+rVV10", "starting_structure": "a calculated one from the Alexandria database"}, "values": {"filled_shells": {"K 3p": {"electrons_per_atom": 6.0, "centre_eV": -12.37, "lower_mark_eV": -12.6, "upper_mark_eV": -12.2}, "Ag 4d": {"electrons_per_atom": 9.9, "centre_eV": -1.53, "lower_mark_eV": -3.2, "upper_mark_eV": -0.1}, "Se 4p": {"electrons_per_atom": 2.9, "centre_eV": null, "lower_mark_eV": null, "upper_mark_eV": -5.4}, "Cl 3p": {"electrons_per_atom": 5.4, "centre_eV": -2.46, "lower_mark_eV": -4.8, "upper_mark_eV": -1.0}}, "shares_within_0.3_eV_of_the_valence_band_top_percent": {"Ag 4d": 52, "Cl 3p": 46, "Se 4p": 1, "the rest": 2}, "shares_within_0.3_eV_of_the_conduction_band_bottom_percent": {"Se 4p": 46, "Cl 3p": 44, "Ag 4d": 1, "the rest": 9}, "shares_of_the_highest_filled_state_percent": {"Ag 4d": 51, "Cl 3p": 48, "the rest": 1}, "shares_of_the_lowest_empty_state_percent": {"Se 4p": 47, "Cl 3p": 43, "the rest": 9}}, "ground_state": {"method": "r²SCAN+rVV10", "program": "our DFT code", "energy_above_hull_meV_per_atom": 66, "magnetic_order": "none"}, "notes_on_the_results": {"notes": ["Part of Se 4p lies far down, among the s bands, which pull its lower mark down to −14.6 eV, and can pull its centre too, which comes out at −6.52 eV, so neither is given as a value.", "The highest energy at which K 3p holds most of the states is −12.11 eV, and the next band begins 6.30 eV above that.", "The remaining notes are on the crystal's structure and ground state.", "The crystal's relaxation began in space group C2 with 9 atoms in the primitive cell, and ended within 0.03 Å of the higher symmetry of space group P312."]}, "run_times": {"this_property": ["Our DFT code, r²SCAN+rVV10 single point with density of states (9 atoms, 100 k-points, 900-point k-mesh for the density of states): 78 s on 16 vCPUs (Intel Xeon)."]}}